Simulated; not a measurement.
{"formula": "Sr3In2Ge2", "space_group": "Immm", "property": "plasma frequency and Fermi velocity", "method": {"name": "r²SCAN", "program": "The DFT code and BoltzTraP2 26.3.1", "known_error": "In our tests on 28 metals, its plasma frequencies missed the measured ones by 13% in the median and were mostly too high, most of all in the magnets Fe and FeSn, at 1.7 and 2.6 times the measured."}, "notes": ["BoltzTraP2 interpolated the bands from 484 irreducible k-points. The sums over the Fermi surface are at 300 K, without spin–orbit coupling. The plasma frequency is Drude's, unscreened. All electrons are taken to have one mean free path λ, which isn't calculated. Correlations that make electrons heavier are left out."], "structure": {"cell": {"a": 4.377, "b": 4.89, "c": 20.053}, "sites": [["Sr", "2a", 0, 0, 0], ["Sr", "4j", 0.5, 0, 0.1862], ["In", "4i", 0, 0, 0.4305], ["Ge", "4j", 0.5, 0, 0.3514]], "relaxed_in": "r²SCAN", "starting_structure": "a calculated one from the Alexandria database"}, "values": {"plasma_frequency_eV": 2.41, "rms_fermi_velocity_1e5_m_per_s": 5.16, "resistivity_times_mean_free_path_1e-16_ohm_m2": 44.6, "lowest_plasma_frequency_eV": 0.9, "highest_plasma_frequency_eV": 3.0, "resistivity_times_mean_free_path_along_best_axis_1e-16_ohm_m2": 25.6, "resistivity_times_mean_free_path_along_worst_axis_1e-16_ohm_m2": 352}, "ground_state": {"method": "r²SCAN", "program": "dft", "energy_above_hull_meV_per_atom": 39, "magnetic_order": "none"}, "notes_on_the_results": {"notes": ["The plasma frequency is 3.00 eV along a, 2.76 along b and 0.90 along c, with a root mean square of 2.41. On their own k-mesh, these sums have 0.26 states per eV and atom at the Fermi level.", "The resistivity times λ is 25.6 × 10⁻¹⁶ Ω m² along a, 39.4 along b and 352 along c, with a harmonic mean of 44.6."]}, "run_times": {"this_property": ["r²SCAN single point with band energies (7 atoms, 200 k-points, bands at 73 k-points): 18 s on 4 vCPUs (AMD EPYC).", "r²SCAN single point with band energies, 4 runs (7 atoms, 200 k-points): from 9 s (bands at 192 k-points) to 13 s (bands at 320 k-points) on 16 vCPUs (AMD EPYC), summing to 45 s.", "BoltzTraP2, band interpolation and Boltzmann transport, 3 runs (7 atoms, 3 bands): from 3 s (73 irreducible k-points) to 4 s (484 irreducible k-points) on 4 vCPUs (AMD EPYC), summing to 11 s.", "Together these used 14 vCPU-minutes."]}}